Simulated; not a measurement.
{"formula": "Bi2OS2", "space_group": "P4/nmm", "property": "point defect", "of": {"defect": "Pb on Bi's site", "site": ["Bi", "2c", 0.25, 0.25, 0.6331]}, "method": {"name": "DD-RSH-CAM supercell at one k-point, with the atoms held where r²SCAN+rVV10 left them after a search in PBEsol, and corrected for its size", "program": "VASP 6.6.1, with our DFT code for the band gap and the permittivities, our DFT code for the step to the valence-band top, and pydefect 0.10.1 for the correction", "known_error": "Four deep acceptors' levels were 0.4 to 1.2 eV deeper than measured. Any check of this hybrid's levels against measurement, here or in the notes, used r²SCAN's step from the supercell's highest filled level to the valence-band top. None was repeated with the hybrid's own step, which is used here. That step is calculated in our DFT code, and is taken to be the same in VASP."}, "notes": ["Spin–orbit coupling is left out, and could move a level in the 6p shell of Pb by half an eV or more, though hardly one in its 6s shell.", "Only the nearest neighbours are listed, so longer bonds may be left out.", "In our tests on nine oxides of Zn, Cd or main-group metals, DD-RSH-CAM's gap was always wider than the measured one, by 0.7 eV on average. So this gap may be too wide, and levels may lie nearer one edge or both than is given.", "The remaining notes are on the crystal's structure and ground state.", "The ground state's two gaps alone don't show whether spin–orbit coupling has inverted the bands.", "Without spin–orbit coupling, the gap in r²SCAN+rVV10 of a compound of Pb, Bi or Po can be far wider than the real one, as it is in PbTe and Bi₂Te₃.", "With spin–orbit coupling a gap in r²SCAN+rVV10 is usually too narrow, unless the bands are inverted, so it needn't be nearer the real one than the gap without."], "caution": "Some of these results are doubtful; see the notes after them.", "values": {"host_band_gap_eV": 1.17, "stable_charges": [0, -1], "further_charges_may_be_stable": true, "transition_levels": [{"charges": "0/-1", "above_valence_band_eV": null, "below_conduction_band_eV": null}]}, "structure": {"origin_choice": 2, "cell": {"a": 3.948, "c": 13.913}, "sites": [["Bi", "2c", 0.25, 0.25, 0.0898], ["Bi", "2c", 0.25, 0.25, 0.6331], ["O", "2a", 0.75, 0.25, 0], ["S", "2c", 0.25, 0.25, 0.3924], ["S", "2c", 0.25, 0.25, 0.8129]], "relaxed_in": "r²SCAN+rVV10", "starting_structure": "a calculated one from the Materials Project"}, "ground_state": {"method": "r²SCAN+rVV10", "program": "our DFT code", "energy_above_hull_meV_per_atom": 0, "magnetic_order": "none"}, "notes_on_the_results": {"notes": ["Charges from +1 to −1 were calculated, in a supercell of 80 atoms whose images lie 11.2 Å apart. There, at one mean-value k-point, away from Γ, VASP relaxed seven defect structures with PBEsol, and then, with r²SCAN+rVV10, the best at each charge that the defect held. A relaxation stops, often at its first step in the second functional, once it is predicted to gain under 4 meV more in the first or 8 meV in the second, and that gain is counted. One that runs out of steps may have up to 50 meV left. The size correction (after Kumagai and Oba) uses a static permittivity of 27 to over 200 by axis. Of two sites it is on the one that is lowest at a charge of −1, by 0.42 eV in PBEsol. Its other charges were started only there, and on another site its levels may differ.", "VASP then ran DD-RSH-CAM on four of the defect's structures and on the perfect cell, with the atoms held. Those are the states that were stable in r²SCAN or might become so, and the hybrid hasn't tested any other charge. The valence-band top is the perfect cell's highest level, moved by DD-RSH-CAM's own step from its k-point to the true top, and the gap of 1.2 eV is DD-RSH-CAM's by our DFT code. These values leave out spin–orbit coupling, which narrows the ground state's gap by 0.59 eV. The step from the perfect cell's highest filled level to the valence-band top is 0.43 eV, by two DD-RSH-CAM runs in our DFT code on r²SCAN+rVV10's structures: the perfect supercell at its one k-point, and the crystal's own cell on a k-mesh. Having only one k-point shifts that level, usually downwards through the exact exchange, and counting the step from it cancels that error. DD-RSH-CAM's share of exact exchange falls from 100% at short range to 7% at long range, which is the inverse of the crystal's electronic permittivity, and is half way between at 0.4 Å.", "A carrier is widely spread in the hybrid. In so small a cell its exchange with itself and the size correction then make its level too deep, so that isn't settled. In our tests such acceptors came out 0.15 to 0.35 eV deeper than measured.", "As the Fermi level rises through the gap, the defect's charge goes from 0 to −1. (0/−1) isn't settled, and came out 0.04 eV above the valence-band top and 1.13 eV below the conduction-band bottom. No positive state was found to be stable in the gap (but no starting structure put a second hole into the first one's distortion).", "Counting from the valence-band top, the study from r²SCAN+rVV10's energies, in HSE06's gap of 1.3 eV, has (0/−1) at 0.02 eV. That puts (0/−1) 1.27 eV below HSE06's conduction-band bottom. That study's energy at a charge of 0 isn't plain r²SCAN's, whose self-interaction tends to spread a carrier. The trapped hole's energy is taken from its orbital, as calculated in the same structure without that carrier. That study's figures are by VASP.", "At a charge of −1, it has 5 S at 2.63 to 2.87 Å, where Bi had 5 S at 2.50 to 2.81 Å. At a charge of 0, with one unpaired electron and 65% of the atoms' spin on one Pb and five S, it has 5 S at 2.57 to 2.85 Å, where Bi had 5 S at 2.50 to 2.81 Å.", "At a charge of 0 a carrier has a wide orbital, which in so small a cell gains up to 0.12 eV too much by exchange with itself, so it may be bound that much less."]}, "run_times": {"this_property": ["Our DFT code, r²SCAN DFPT permittivity and Born charges with their ground state (10 atoms, 128 k-points, 672-point k-mesh for the field's response in a reduced basis): 7.5 min on 16 vCPUs (AMD EPYC).", "Our DFT code, RPA@r²SCAN dielectric matrix at one q-point with its ground state (10 atoms, 4 k-points, 905 empty bands, 150 eV screening cutoff): 28 s on 16 vCPUs (Intel Xeon).", "Our DFT code, DD-RSH-CAM single point (10 atoms, 98 k-points): 39 s on 16 vCPUs (Intel Xeon).", "Our DFT code, DD-RSH-CAM's screened stand-in single point with band energies (10 atoms, 98 k-points, bands at 2 k-points): 58 s on 16 vCPUs (Intel Xeon).", "Our DFT code, r²SCAN single point, 2 runs (10 atoms): 5 s (50 k-points) and 6 s (196 k-points) on 4 vCPUs.", "Our DFT code, r²SCAN single point with band energies, 7 runs (10 atoms): from 5 s (50 k-points, bands at 7 k-points) to 9 s (50 k-points, bands at 10 k-points) on 4 vCPUs, summing to 52 s.", "Our DFT code, HSE06 single point with band energies (10 atoms, 98 k-points, bands at 2 k-points): 31 s on 16 vCPUs (AMD EPYC).", "Our DFT code, r²SCAN DFPT Γ-point phonons, permittivity and Born charges with their ground state (10 atoms, 128 k-points, 672-point k-mesh for the field's response in a reduced basis): 4.5 min on 16 vCPUs (AMD EPYC).", "Our DFT code, r²SCAN DFPT Γ-point phonons with their ground state (10 atoms, 400 k-points): 4.0 min on 16 vCPUs (AMD EPYC).", "pydefect, finite-size charge corrections, 15 runs: 2 to 4 s each on 4 vCPUs, summing to 52 s.", "Our DFT code, DD-RSH-CAM single point of the perfect supercell for the step to the valence-band top (80 atoms, 1 k-point): 52 s on 16 vCPUs (Intel Xeon).", "Our DFT code, DD-RSH-CAM single point with band edges for the step to the valence-band top (10 atoms, 98 k-points): 24 s on 16 vCPUs (Intel Xeon).", "Its runs, timed or not, include those on the perfect crystal, and the semilocal search for the defect's structures."]}}